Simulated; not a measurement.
{"formula": "RuZnSb6", "space_group": "C2/m", "property": "Mössbauer parameters", "of": {"nucleus": "99Ru"}, "method": {"name": "r²SCAN+rVV10", "program": "dft", "known_error": "In our tests its isomer shifts missed 11 measured ones by 0.06 mm/s on average, of a range of 1.9."}, "notes": ["The parameters are for atoms at rest. Velocities are for the γ ray of 89.4 keV. The coupling is eQVzz, for the excited level's tabulated quadrupole moment Q of +231 mb (Stone, IAEA, INDC(NDS)-0833, 2021).", "The isomer shift is against Ru metal, from the density at the nucleus by a straight line that is fitted to the measured shifts of 11 sites. Four of those are complex ions, which we calculated in salts of our own choice. We haven't compared this nucleus's calculated couplings with measured ones.", "Spin–orbit coupling is left out, which can move the gradients at and beside Sb. In our tests it moved some heavy elements' by next to nothing, and Bi's in Bi₂Se₃ by over half."], "values": {"sites": {"Ru": {"isomer_shift_mm_per_s": -0.47, "quadrupole_coupling_mm_per_s": 0.18, "Vzz_1e21_V_per_m2": 2.28, "asymmetry": 0.39, "Vzz_axis": "at 77° to its shortest bond (to Sb)"}}}, "structure": {"cell": {"a": 13.354, "b": 9.365, "c": 9.475, "beta": 134.7}, "sites": [["Ru", "4e", 0.25, 0.25, 0], ["Zn", "4f", 0.25, 0.25, 0.5], ["Sb", "4i", 0.1423, 0, 0.2923], ["Sb", "4i", 0.169, 0, 0.0166], ["Sb", "8j", 0.0096, 0.3463, 0.8555], ["Sb", "8j", 0.1509, 0.156, 0.6613]], "relaxed_in": "r²SCAN+rVV10", "starting_structure": "a calculated one from the Alexandria database"}, "ground_state": {"method": "r²SCAN+rVV10", "program": "dft", "energy_above_hull_meV_per_atom": 95, "magnetic_order": "none"}, "notes_on_the_results": {"notes": ["By Löwdin's projections, Ru's d orbitals hold 7.64 electrons, and dxy + dx²−y² − (dxz + dyz)/2 − dz² is +0.02, with z along the axis of Vzz. These counts move charge from anions to cations, so they compare only between sites with like neighbours, and to about 0.03 electron. A positive imbalance makes Vzz more positive, but uneven p orbitals, which aren't counted, often outweigh it."]}, "run_times": {"this_property": ["r²SCAN+rVV10 single point with electric field gradients, 2 runs (16 atoms): 20 s (500 k-points) and 39 s (6×6×6 k-mesh) on 16 vCPUs.", "r²SCAN+rVV10 single point (16 atoms, 6×6×6 k-mesh): 53 s on 16 vCPUs (Intel Xeon).", "Together these used 30 vCPU-minutes."]}}